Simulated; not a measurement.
{"formula": "MgInAlO4", "space_group": "P4_122", "property": "effective masses", "method": {"name": "r²SCAN without spin–orbit coupling or phonons, as the bare bands' conductivity masses, averaged over each edge's carriers at 300 K", "program": "The DFT code and BoltzTraP2 26.3.1", "known_error": "In our tests against HSE06 with spin–orbit coupling, r²SCAN's mean masses were 8% off for the electrons of 12 semiconductors and 13% off for the holes of nine, which were mostly too light."}, "notes": ["A carrier's mass is the harmonic mean over directions.", "The distance to the next band is the least at one k-point, among the states within 0.1 eV of the edge.", "The remaining notes are on the crystal's structure and ground state.", "The gap in r²SCAN is typically 20 to 30% too narrow, by our tests."], "values": {"electron_mass_mₑ": 0.35, "electron_masses_by_direction_mₑ": {"in the ab plane": 0.34, "along c": 0.36}, "electron_density_of_states_mass_mₑ": 0.34, "effective_density_of_conduction_states_at_300_K_per_cm3": 5e+18, "conduction_bottom_at": "Γ", "distance_to_the_next_conduction_band_eV": 2.23, "hole_mass_mₑ": 1.9, "hole_masses_by_direction_mₑ": {"in the ab plane": 1.3, "along c": 22}, "hole_density_of_states_mass_mₑ": 2.9, "effective_density_of_valence_states_at_300_K_per_cm3": 1.3e+20, "valence_top_at": "Γ", "distance_to_the_next_valence_band_eV": 0.0}, "structure": {"cell": {"a": 6.054, "c": 8.42}, "sites": [["Mg", "4c", 0.2522, 0.2522, 0.375], ["In", "4a", 0, 0.2678, 0], ["Al", "4b", 0.5, 0.2685, 0], ["O", "8d", 0.0363, 0.2739, 0.7435], ["O", "8d", 0.2747, 0.4903, 0.9784]], "relaxed_in": "r²SCAN", "starting_structure": "a calculated one from the Open Quantum Materials Database"}, "ground_state": {"method": "r²SCAN", "program": "dft", "energy_above_hull_meV_per_atom": 51, "magnetic_order": "none"}, "run_times": {"this_property": ["r²SCAN single point with band energies, 5 runs (28 atoms, 36 k-points): from 6 s (bands at 30 k-points) to 44 s (bands at 320 k-points) on 16 vCPUs (AMD EPYC), summing to 2.2 min.", "BoltzTraP2, band interpolation and Boltzmann transport (28 atoms, 7 bands, 246 irreducible k-points): 3 s on 4 vCPUs (AMD EPYC).", "Together these used 36 vCPU-minutes."]}}